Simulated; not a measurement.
{"formula": "MgTiNi2Bi2", "space_group": "I-42d", "property": "orbital make-up of the electronic states", "method": {"name": "r²SCAN, with Löwdin's projections of the states", "program": "our DFT code", "known_error": "In our tests on 61 crystals, our DFT code and VASP agreed within 0.05 eV on a centre and 1 point on a share nine times in ten, but another choice of orbitals often changes a share by 10 to 60% of itself, and typically moves a centre by 0.1 eV, or by 0.3 for an early metal's d and 0.7 for a metal's p."}, "notes": ["Our DFT code projects the states on free atoms' orbitals, made orthogonal by Löwdin's method, and our own script averages over energy, so counts and shares are approximate.", "A shell's centre is the mean energy of the middle 80% of its filled states, over all its element's atoms, and its marks are the means around their 10% and 90% points. Its count includes its share of the bonds, so a formally empty shell has one too.", "Energies are from the valence-band top, and states are counted down to −12 eV, or −17 for Ti 3d, Bi 6s and Bi 6p. A shell may have gaps between its marks, so its centre is a mean and needn't be a level. Weight in a distant band can pull a mark far out, and the centre too.", "The shares of the highest filled and the lowest empty state are means over any states that are degenerate with them. Those within 0.3 eV can differ, since a flatter band nearby can outweigh that state.", "The rest of the states lies in shells that aren't named, such as most elements' outer s, or in no orbital, as between the atoms. Most metals' empty p shells aren't projected on, so their neighbours' counts and shares take in part of that weight.", "These states are calculated without spin–orbit coupling, which would split Bi 6p.", "The remaining notes are on the crystal's structure and ground state.", "Without spin–orbit coupling, the gap in r²SCAN of a compound of Pb, Bi or Po can be far wider than the real one, as it is in PbTe and Bi₂Te₃."], "values": {"filled_shells": {"Ti 3d": {"electrons_per_atom": 2.9, "centre_eV": -1.96, "lower_mark_eV": -4.5, "upper_mark_eV": -0.5}, "Ni 3d": {"electrons_per_atom": 9.0, "centre_eV": -2.27, "lower_mark_eV": -3.4, "upper_mark_eV": -1.3}, "Bi 6s": {"electrons_per_atom": 1.7, "centre_eV": -11.81, "lower_mark_eV": -12.5, "upper_mark_eV": -8.5}, "Bi 6p": {"electrons_per_atom": 4.0, "centre_eV": -3.65, "lower_mark_eV": -5.7, "upper_mark_eV": -1.1}}, "shares_within_0.3_eV_of_the_valence_band_top_percent": {"Ti 3d": 63, "Ni 3d": 14, "Bi 6p": 13, "the rest": 9}, "shares_within_0.3_eV_of_the_conduction_band_bottom_percent": {"Ti 3d": 51, "Ni 3d": 27, "Bi 6p": 10, "Bi 6s": 4, "the rest": 9}, "shares_of_the_highest_filled_state_percent": {"Ti 3d": 80, "Ni 3d": 7, "Bi 6p": 4, "the rest": 9}, "shares_of_the_lowest_empty_state_percent": {"Ti 3d": 51, "Ni 3d": 31, "Bi 6p": 8, "Bi 6s": 2, "the rest": 9}}, "structure": {"cell": {"a": 6.1, "c": 12.234}, "sites": [["Mg", "4a", 0, 0, 0], ["Ti", "4b", 0, 0, 0.5], ["Ni", "8d", 0.272, 0.25, 0.125], ["Bi", "8c", 0, 0, 0.2455]], "relaxed_in": "r²SCAN", "starting_structure": "a calculated one from the Open Quantum Materials Database"}, "ground_state": {"method": "r²SCAN", "program": "our DFT code", "energy_above_hull_meV_per_atom": 0, "magnetic_order": "none"}, "run_times": {"this_property": ["Our DFT code, r²SCAN single point with density of states (12 atoms, 6×6×6 k-mesh, 10×10×10 k-mesh for the density of states): 30 s on 16 vCPUs (AMD EPYC)."]}}